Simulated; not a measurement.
{"formula": "Rb2YScTe4", "space_group": "P2/m", "property": "point defect", "of": {"defect": "N on Te's site", "site": ["Te", "2m", 0.2433, 0, 0.6993]}, "method": {"name": "DD-RSH-CAM supercell at one k-point, with the atoms held where r²SCAN+rVV10 left them after a search in PBEsol, and corrected for its size", "program": "VASP 6.6.1, with our DFT code for the band gap and the permittivities, and pydefect 0.10.1 for the correction", "known_error": "Four deep acceptors' levels were 0.4 to 1.2 eV deeper than measured."}, "notes": ["Charges from +1 to −1 were calculated, in a supercell of 48 atoms whose images lie 9.8 Å apart. There, at one mean-value k-point, away from Γ, VASP relaxed eleven defect structures with PBEsol, and then, with r²SCAN+rVV10, the best at each charge that the defect held. A relaxation stops, often at its first step in the second functional, once it is predicted to gain under 4 meV more in the first or 8 meV in the second, and that gain is counted. One that runs out of steps may have up to 50 meV left. The size correction (after Kumagai and Oba) uses a static permittivity of 7.7 to 15.2 by axis. Of two sites it is on the one that is lowest at a charge of −1, by 0.02 eV in PBEsol. Its other charges were started only there, and on another site its levels may differ.", "The remaining notes are on the crystal's structure and ground state.", "The gap in r²SCAN+rVV10 is typically 20 to 30% too narrow, by our tests.", "With spin–orbit coupling a gap in r²SCAN+rVV10 is usually too narrow, so it needn't be nearer the real one than the gap without."], "caution": "Some of these results are doubtful; see the notes after them.", "values": {"host_band_gap_eV": 2.18, "stable_charges": [1, -1], "further_charges_may_be_stable": true, "transition_levels": [{"charges": "+1/-1", "above_valence_band_eV": 0.13, "below_conduction_band_eV": 2.06}]}, "structure": {"cell": {"a": 7.622, "b": 4.396, "c": 8.789, "beta": 106.77}, "sites": [["Rb", "1a", 0, 0, 0], ["Rb", "1e", 0.5, 0.5, 0], ["Y", "1f", 0, 0.5, 0.5], ["Sc", "1g", 0.5, 0, 0.5], ["Te", "2m", 0.2433, 0, 0.6993], ["Te", "2n", 0.2786, 0.5, 0.306]], "relaxed_in": "r²SCAN+rVV10", "starting_structure": "a calculated one from the Alexandria database"}, "ground_state": {"method": "r²SCAN+rVV10", "program": "our DFT code", "energy_above_hull_meV_per_atom": 8, "magnetic_order": "none"}, "notes_on_the_results": {"notes": ["VASP then ran DD-RSH-CAM on three of the defect's structures and on the perfect cell, with the atoms held. Those are the states that were stable in r²SCAN or might become so, and the hybrid hasn't tested any other charge. The valence-band top is the perfect cell's highest level, moved by r²SCAN's step from its k-point to the true top, and the gap of 2.2 eV is DD-RSH-CAM's by our DFT code. These values leave out spin–orbit coupling, which narrows the ground state's gap by 0.29 eV. DD-RSH-CAM's share of exact exchange falls from 100% at short range to 16% at long range, which is the inverse of the crystal's electronic permittivity, and is half way between at 0.4 Å.", "As the Fermi level rises through the gap, the defect's charge goes from +1 to −1. (+1/−1) lies 0.13 eV above the valence-band top and 2.06 eV below the conduction-band bottom. It takes more than one electron at once, but there the charge 0 lies 0.08 eV higher by a hydrogen-like estimate, so near that a negative U isn't shown.", "Counting from the valence-band top, the study from r²SCAN+rVV10's energies, in HSE06's gap of 1.8 eV, has (0/−1) shallow, about 0.045 eV from the valence-band top by a hydrogen-like model.", "At a charge of −1, it has 1 Sc at 2.00 Å and 2 Y at 2.21 Å, where Te had 1 Sc at 2.98 Å, 2 Y at 3.08 Å and 3 Rb at 3.56 to 3.64 Å (of which 3 Rb are now 4.28 to 4.41 Å away), and lies 1.0 Å off the site. At a charge of +1, it has 1 Sc at 2.02 Å, 1 Te at 2.12 Å and 1 Y at 2.21 Å, where Te had 1 Sc at 2.98 Å, 2 Y at 3.08 Å and 3 Rb at 3.56 to 3.64 Å (of which 3 Rb are now 4.47 to 5.61 Å away and 1 Y is now 4.08 Å away), and lies 2.2 Å off the site.", "In DD-RSH-CAM some of the charge is in a band at a charge of 0, so that state is left out.", "These further numbers aren't settled. A state at a charge of 0 isn't counted, since some of the charge is in a band. If it is counted, then by DD-RSH-CAM's own states, at +1, 0 and −1, (+1/0) lies 0.01 eV above the valence-band top, and (0/−1) lies 0.24 eV above the valence-band top. The energy of so spread a hole depends on the cell. At its one k-point, the perfect crystal's highest filled level lies 0.15 eV below the valence-band top, and the hole gains up to 0.24 eV by exchange with itself.", "At a charge of +1 it has moved so far that it is really an interstitial beside a vacancy. Only the nearest neighbours are listed, so longer bonds may be left out.", "A charge of 0 came out stable in r²SCAN, and here its energy is only an estimate, so the level that skips it may be false."]}, "run_times": {"this_property": ["Our DFT code, r²SCAN DFPT permittivity and Born charges with their ground state (8 atoms, 80 k-points, further k-points of its own for the field's response): 51 s on 16 vCPUs (Intel Xeon).", "Our DFT code, RPA@r²SCAN dielectric matrix at one q-point with its ground state (8 atoms, 2 k-points, 1,176 empty bands, 150 eV screening cutoff): 33 s on 16 vCPUs (Intel Xeon).", "Our DFT code, DD-RSH-CAM single point (8 atoms, 48 k-points): 1.9 min on 16 vCPUs (Intel Xeon).", "Our DFT code, DD-RSH-CAM's screened stand-in single point with band energies (8 atoms, 48 k-points, bands at 2 k-points): 61 s on 16 vCPUs (AMD EPYC).", "Our DFT code, r²SCAN single point, 2 runs (8 atoms): 12 s (36 k-points) and 16 s (140 k-points) on 4 vCPUs (Intel Xeon).", "Our DFT code, r²SCAN single point with band energies (8 atoms, 36 k-points, bands at 96 k-points): 5 s on 16 vCPUs (AMD EPYC).", "Our DFT code, r²SCAN single point with band energies, 2 runs (8 atoms): 12 s (36 k-points, bands at 21 k-points) and 15 s (72 k-points, bands at 4 k-points) on 4 vCPUs (Intel Xeon).", "Our DFT code, HSE06 single point with band energies (8 atoms, 48 k-points, bands at 2 k-points): 2.4 min on 16 vCPUs (Intel Xeon).", "Our DFT code, r²SCAN DFPT Γ-point phonons, permittivity and Born charges with their ground state (8 atoms, 80 k-points, further k-points of its own for the field's response): 43 s on 16 vCPUs (AMD EPYC).", "pydefect, finite-size charge corrections, 12 runs: 2 to 4 s each on 4 vCPUs (AMD EPYC), summing to 43 s.", "Its runs, timed or not, include those on the perfect crystal, and the semilocal search for the defect's structures."]}}